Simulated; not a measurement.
{"formula": "SrSe", "space_group": "Fm-3m", "property": "relaxed structure and ground state", "method": {"name": "MS2", "program": "VASP 6.6.1", "in_general": "The crystal is relaxed with density functional theory in VASP, a plane-wave PAW code, using MS2, a meta-GGA functional, with spin. DFT starts from a learned potential's guess (PET-MAD or PET-OMat) where that lies near the starting structure, and from the starting structure too where the guess goes far. A few collinear magnetic orders are tried wherever a moment survives, and the relaxation keeps the starting symmetry unless such an order lowers it. All this is at 0 K, for perfectly ordered crystals, without zero-point energy, spin–orbit coupling, a Hubbard U or long-range dispersion forces. VASP gives the energies, forces and stresses, and our own optimiser moves the atoms and the cell, with the stress corrected for the finite cutoff. In our tests, runs on one structure settled in states up to 0.17 eV per atom apart, and volumes were up to 8% too small."}, "values": {"volume_Å3_per_atom": 30.61, "density_g_per_cm3": 4.52, "formation_energy_eV_per_atom": -2.18, "band_gap_eV": 2.63, "least_direct_gap_eV": 3.21, "magnetic_order": "none"}, "structure": {"cell": {"a": 6.256}, "sites": [["Sr", "4a", 0, 0, 0], ["Se", "4b", 0.5, 0.5, 0.5]], "relaxed_in": "MS2", "starting_structure": "a measured one from the Crystallography Open Database", "before_relaxation": {"space_group": "Fm-3m", "cell": {"a": 6.23}, "sites": [["Sr", "4a", 0, 0, 0], ["Se", "4b", 0.5, 0.5, 0.5]]}}, "measured": ["Measured at an unlisted temperature: a = 6.230 Å (Wyckoff, Crystal Structures, volume 1, 1963; COD 9008729). The relaxed volume is 1.3% larger."], "notes_on_the_results": {"notes": ["Relaxed SrSe: space group Fm-3m, 2 atoms in the primitive cell, 30.61 Å³ per atom, 4.52 g/cm³", "Neighbours: Sr has 6 Se at 3.13 Å [SrSe₆ octahedron]. Se has 6 Sr at 3.13 Å.", "Formation energy: −2.180 eV per atom, from fcc Sr (space group Fm-3m) and trigonal Se (space group P3_121).", "Magnetism: no moments survive from a start with parallel spins.", "Band gap (MS2): 2.63 eV, indirect, from Γ to X. The least direct gap is 3.21 eV, at X."]}, "run_times": {"this_calculation": ["VASP, MS2 single point, 2 runs (2 atoms): 19 s (4×4×4 k-mesh, spin-polarised, light settings) and 41 s (7×7×7 k-mesh) on 4 vCPUs.", "The learned potential PET-OMat, finite-difference Hessian to precondition DFT's relaxation (2 atoms): 10 s on 4 vCPUs (AMD EPYC).", "VASP, MS2 relaxation (2 atoms, 4×4×4 k-mesh, 3 steps): 82 s on 4 vCPUs (AMD EPYC).", "VASP, MS2 single point with band energies (2 atoms, 5×5×5 k-mesh, bands at 52 k-points): 78 s on 4 vCPUs (AMD EPYC).", "Together these used 15 vCPU-minutes."]}}